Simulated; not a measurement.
{"material": "Ag(001) on V₂O₅(001) (shcherbinaite structure)", "family": "metal films on oxides and halides", "design": {"metal": "Ag(001)", "substrate": "V2O5(001)"}, "interface": "Ag(001) on V₂O₅(001) (shcherbinaite structure)", "metal_structure": "fcc", "model": "A clean film on a clean face, at 0 K. It is strained to a common cell with at least six of its atoms to a layer, and never to a smaller one or a multiple of that, even where the two lattices match, so it usually meets the face at many different sites. The work of adhesion is the work to part them, or twice the metal's surface energy if that is less. The contact angle follows from it by the Young–Dupré equation.", "method": "r²SCAN+rVV10 with PAW at 450 eV, in the DFT code. The learned potential PET-MAD searched for the face's reconstruction and the film's placing, and DFT relaxed the lowest that it found, with the ceramic's lower half held and the film's outer layers rigid. There is no dipole correction. Each material's crystal and surface energy, and an insulator's band edges, were calculated once beforehand, and aren't among this design's timed runs.", "check_against_measurements": {"summary": "The work of adhesion was compared with published wetting, mostly read at second hand (Harding 1970, Ogino 1973, Li 1992, Gladkikh 2015, and others). Nearly all is of liquid drops, whose works were divided by 0.78, the median ratio of the liquids' measured tensions to the calculated surface energies. On 46 pairs, changes were 0.73 J/m² off, against 0.84 for predicting none, but changes of substrate alone were no better than predicting none, and Fe, Co and Ni on silica came out about 1 J/m² too low. So the least change is supported only for a change of metal. A single contact angle, fitted to all pairs, does better, at 0.60. Pairs that reacted in the laboratory were left out, though some are allowed here, such as Ti on MgO. The angle was not scored, and the height and the barrier are unchecked. Three pairs that were found later, on Y₂O₃ and BaTiO₃, were missed by 0.4 to 0.6 J/m², and leave those figures nearly as they are. Only 16 of the listed crystals were compared, so the rest are unchecked, as are films of Sb, Bi and compounds.", "properties": {"work of adhesion": {"bar": "missed, with an error in a change of 0.73 J/m² where at most 0.45 was allowed, and 73% of signs right where 80% were needed", "least_change_taken_as_resolved": "0.8 J/m²"}}, "failed": {"a work of adhesion's change between two substrates": "an error in a change of 0.68 J/m², against a bar of 0.45 and 0.60 for predicting no change"}}, "known_limit": "The work to part is the strained film's, while the metal's surface energy is the unstrained one. The contact angle, the cap on the work of adhesion and any interface energy therefore mix the two, and may be biased where the strain changes the film's area by over 5%, as it does in this cell. The size of that bias wasn't calculated.", "warnings": ["A barrier below about 1 eV may be no barrier at all, since r²SCAN's Fermi level stops near its own conduction edge, which lies up to 0.8 eV below HSE06's.", "There is no Hubbard U, and no spin unless the metal is a magnet, so electrons that pass to the oxide's cations are poorly described."], "work_of_adhesion_J_per_m2": 0.82, "work_to_part_J_per_m2": 0.82, "work_to_part_before_sides_relax_J_per_m2": 1.01, "work_to_part_by_PET_MAD_J_per_m2": 0.56, "given_back_as_sides_relax_J_per_m2": {"film": 0.02, "ceramic": 0.17}, "contact_angle_degrees": 112, "metal_surface_energy_J_per_m2": 1.29, "ceramic_surface_energy_mean_of_both_faces_J_per_m2": 0.26, "first_layer_above_highest_ceramic_atom_angstrom": 1.72, "first_layer_to_nearest_ceramic_atom": {"Ag–O": {"least_angstrom": 2.17, "mean_angstrom": 2.82, "film_atoms": 14, "film_atoms_near_the_least": 8, "near_means_within_angstrom": 0.35}, "Ag–V": {"least_angstrom": 3.66, "mean_angstrom": 4.04, "film_atoms": 14, "film_atoms_near_the_least": 9, "near_means_within_angstrom": 0.35}}, "in_the_top_angstrom_of_a_cell_of_the_bare_face": "2 O", "area_angstrom2": 122.6, "film_principal_strains": [0.0521, 0.0022], "angle_as_laid_between_film_shortest_in_plane_bond_and_face_shortest_repeat_degrees": 33.2, "k_mesh": [3, 2, 1], "electron_barrier_with_HSE06_edges_eV": 0.53, "ceramic_HSE06_gap_on_its_mesh_eV": 3.27, "barrier_range_over_the_middle_atoms_eV": 0.36, "barrier_definition": "The bulk's HSE06 conduction edge, lined up on the electrostatic potential at the slab's middle atoms, less the slab's r²SCAN+rVV10 Fermi level. The range is the span of those atoms' line-ups. That span is between single sites of a thin, relaxed slab, and isn't the mean's error. In 173 test designs the innermost atoms alone moved the mean by at most about 0.25 eV.", "bulk_HSE06_and_r2SCAN_edges_seconds_on_16_CPUs": 74, "crystals": ["V₂O₅ is indexed in Pmmn, with a = 3.537 Å, b = 11.553 Å, c = 4.222 Å, as DFT relaxed it. It started from the Crystallography Open Database's entry 2020756, which PET-MAD relaxed first."], "structure_relaxed_by_PET_MAD": {"cell_angstrom": [[-10.611, 0.0, 0.0], [-3.537, -11.553, 0.0], [0.0, 0.0, 27.283]], "elements": ["O", "O", "O", "O", "O", "O", "V", "V", "V", "V", "V", "V", "O", "O", "O", "O", "O", "O", "O", "O", "O", "O", "O", "O", "O", "O", "O", "O", "O", "O", "V", "V", "V", "V", "V", "V", "O", "O", "O", "O", "O", "O", "O", "O", "O", "O", "O", "O", "V", "V", "V", "V", "V", "V", "O", "O", "O", "O", "O", "O", "O", "O", "O", "O", "O", "O", "O", "O", "O", "O", "O", "O", "V", "V", "V", "V", "V", "V", "O", "O", "O", "O", "O", "O", "Ag", "Ag", "Ag", "Ag", "Ag", "Ag", "Ag", "Ag", "Ag", "Ag", "Ag", "Ag", "Ag", "Ag", "Ag", "Ag", "Ag", "Ag", "Ag", "Ag", "Ag", "Ag", "Ag", "Ag", "Ag", "Ag", "Ag", "Ag", "Ag", "Ag", "Ag", "Ag", "Ag", "Ag", "Ag", "Ag", "Ag", "Ag", "Ag", "Ag", "Ag", "Ag", "Ag", "Ag", "Ag", "Ag", "Ag", "Ag", "Ag", "Ag", "Ag", "Ag", "Ag", "Ag", "Ag", "Ag"], "positions_angstrom": [[-8.842, -4.045, 5.5], [-5.305, -4.045, 5.5], [-1.768, -4.045, 5.5], [-8.842, -7.507, 5.501], [-5.305, -7.507, 5.501], [-12.379, -7.507, 5.501], [-8.842, -4.052, 7.059], [-5.305, -4.052, 7.059], [-1.768, -4.052, 7.059], [-8.842, -7.499, 7.06], [-5.305, -7.499, 7.06], [-12.379, -7.499, 7.06], [-8.842, -5.776, 7.499], [-5.305, -5.776, 7.499], [-1.768, -5.776, 7.499], [-10.611, -7.916, 7.532], [-7.074, -7.916, 7.532], [-3.537, -7.916, 7.532], [-10.611, -3.635, 7.531], [-7.074, -3.635, 7.531], [-3.537, -3.635, 7.531], [-8.842, -9.503, 7.565], [-5.305, -9.503, 7.565], [-12.38, -9.503, 7.565], [-8.842, -2.049, 7.565], [-5.305, -2.049, 7.565], [-1.768, -2.049, 7.565], [-10.611, -11.553, 7.566], [-7.074, -11.553, 7.566], [-14.148, -11.553, 7.566], [-10.611, -1.709, 8.079], [-7.074, -1.709, 8.079], [-3.537, -1.709, 8.079], [-10.611, -9.843, 8.079], [-7.074, -9.843, 8.079], [-3.537, -9.843, 8.079], [-10.611, -1.695, 9.652], [-7.074, -1.695, 9.652], [-3.537, -1.695, 9.652], [-10.611, -9.858, 9.652], [-7.074, -9.858, 9.652], [-3.537, -9.858, 9.652], [-8.843, -4.081, 9.777], [-5.306, -4.081, 9.777], [-1.769, -4.081, 9.777], [-8.843, -7.472, 9.777], [-5.306, -7.472, 9.777], [-12.38, -7.472, 9.777], [-8.841, -4.069, 11.344], [-5.303, -4.066, 11.345], [-1.77, -4.071, 11.344], [-8.845, -7.486, 11.346], [-5.304, -7.478, 11.339], [-12.381, -7.49, 11.344], [-8.849, -5.778, 11.891], [-5.292, -5.769, 11.89], [-1.758, -5.781, 11.887], [-10.614, -7.838, 11.897], [-7.073, -7.806, 11.882], [-3.539, -7.829, 11.875], [-10.61, -3.727, 11.893], [-7.068, -3.732, 11.904], [-3.532, -3.736, 11.895], [-8.838, -9.444, 11.874], [-5.317, -9.455, 11.742], [-12.381, -9.457, 11.82], [-8.834, -2.124, 11.88], [-5.296, -2.115, 11.89], [-1.77, -2.118, 11.881], [-7.073, -0.016, 11.892], [-3.544, -0.005, 12.016], [0.002, -0.038, 11.829], [-10.604, -1.732, 12.29], [-7.066, -1.729, 12.313], [-3.528, -1.741, 12.338], [-10.617, -9.842, 12.269], [-7.054, -9.804, 12.277], [-3.556, -9.856, 12.179], [-10.594, -1.669, 13.929], [-7.071, -1.676, 13.952], [-3.519, -1.798, 13.978], [-10.646, -9.898, 13.905], [-6.953, -9.694, 13.903], [-3.624, -9.891, 13.791], [-19.35, -13.212, 15.726], [-17.839, -10.757, 15.84], [-16.346, -8.186, 15.725], [-14.798, -5.75, 15.746], [-16.784, -14.863, 15.721], [-15.297, -12.301, 15.755], [-13.713, -9.813, 15.892], [-12.28, -7.31, 15.782], [-10.731, -4.917, 15.747], [-12.7, -14.039, 15.696], [-11.224, -11.491, 15.712], [-20.327, -8.926, 15.766], [-18.84, -6.505, 15.749], [-20.821, -15.692, 15.747], [-21.346, -13.561, 17.698], [-19.845, -11.109, 17.723], [-18.334, -8.616, 17.722], [-16.803, -6.158, 17.712], [-18.821, -15.216, 17.713], [-17.303, -12.763, 17.716], [-15.795, -10.281, 17.736], [-14.301, -7.781, 17.729], [-12.767, -5.281, 17.712], [-14.768, -14.381, 17.695], [-13.227, -11.936, 17.706], [-11.719, -9.445, 17.745], [-10.226, -6.956, 17.728], [-8.715, -4.458, 17.711], [-19.325, -13.155, 19.746], [-17.809, -10.679, 19.746], [-16.293, -8.204, 19.746], [-14.777, -5.728, 19.746], [-16.798, -14.805, 19.746], [-15.282, -12.33, 19.746], [-13.766, -9.854, 19.746], [-12.251, -7.378, 19.746], [-10.735, -4.903, 19.746], [-12.756, -13.98, 19.746], [-11.24, -11.504, 19.746], [-20.335, -9.029, 19.746], [-18.82, -6.553, 19.746], [-20.841, -15.631, 19.746], [-21.346, -13.568, 21.783], [-19.83, -11.092, 21.783], [-18.314, -8.616, 21.783], [-16.798, -6.14, 21.783], [-18.82, -15.218, 21.783], [-17.304, -12.742, 21.783], [-15.788, -10.267, 21.783], [-14.272, -7.791, 21.783], [-12.756, -5.315, 21.783], [-14.777, -14.393, 21.783], [-13.261, -11.917, 21.783], [-11.745, -9.441, 21.783], [-10.23, -6.966, 21.783], [-8.714, -4.49, 21.783]]}, "structure_relaxed_by_DFT": {"cell_angstrom": [[-10.611, 0.0, 0.0], [-3.537, -11.553, 0.0], [0.0, 0.0, 27.283]], "elements": ["O", "O", "O", "O", "O", "O", "V", "V", "V", "V", "V", "V", "O", "O", "O", "O", "O", "O", "O", "O", "O", "O", "O", "O", "O", "O", "O", "O", "O", "O", "V", "V", "V", "V", "V", "V", "O", "O", "O", "O", "O", "O", "O", "O", "O", "O", "O", "O", "V", "V", "V", "V", "V", "V", "O", "O", "O", "O", "O", "O", "O", "O", "O", "O", "O", "O", "O", "O", "O", "O", "O", "O", "V", "V", "V", "V", "V", "V", "O", "O", "O", "O", "O", "O", "Ag", "Ag", "Ag", "Ag", "Ag", "Ag", "Ag", "Ag", "Ag", "Ag", "Ag", "Ag", "Ag", "Ag", "Ag", "Ag", "Ag", "Ag", "Ag", "Ag", "Ag", "Ag", "Ag", "Ag", "Ag", "Ag", "Ag", "Ag", "Ag", "Ag", "Ag", "Ag", "Ag", "Ag", "Ag", "Ag", "Ag", "Ag", "Ag", "Ag", "Ag", "Ag", "Ag", "Ag", "Ag", "Ag", "Ag", "Ag", "Ag", "Ag", "Ag", "Ag", "Ag", "Ag", "Ag", "Ag"], "positions_angstrom": [[-8.842, -4.045, 5.5], [-5.305, -4.045, 5.5], [-1.768, -4.045, 5.5], [-8.842, -7.507, 5.501], [-5.305, -7.507, 5.501], [-12.379, -7.507, 5.501], [-8.842, -4.052, 7.059], [-5.305, -4.052, 7.059], [-1.768, -4.052, 7.059], [-8.842, -7.499, 7.06], [-5.305, -7.499, 7.06], [-12.379, -7.499, 7.06], [-8.842, -5.776, 7.499], [-5.305, -5.776, 7.499], [-1.768, -5.776, 7.499], [-10.611, -7.916, 7.532], [-7.074, -7.916, 7.532], [-3.537, -7.916, 7.532], [-10.611, -3.635, 7.531], [-7.074, -3.635, 7.531], [-3.537, -3.635, 7.531], [-8.842, -9.503, 7.565], [-5.305, -9.503, 7.565], [-12.38, -9.503, 7.565], [-8.842, -2.049, 7.565], [-5.305, -2.049, 7.565], [-1.768, -2.049, 7.565], [-10.611, -11.553, 7.566], [-7.074, -11.553, 7.566], [-14.148, -11.553, 7.566], [-10.611, -1.709, 8.079], [-7.074, -1.709, 8.079], [-3.537, -1.709, 8.079], [-10.611, -9.843, 8.079], [-7.074, -9.843, 8.079], [-3.537, -9.843, 8.079], [-10.611, -1.695, 9.652], [-7.074, -1.695, 9.652], [-3.537, -1.695, 9.652], [-10.611, -9.858, 9.652], [-7.074, -9.858, 9.652], [-3.537, -9.858, 9.652], [-8.843, -4.081, 9.777], [-5.306, -4.081, 9.777], [-1.769, -4.081, 9.777], [-8.843, -7.472, 9.777], [-5.306, -7.472, 9.777], [-12.38, -7.472, 9.777], [-8.838, -4.067, 11.352], [-5.301, -4.062, 11.353], [-1.765, -4.069, 11.351], [-8.846, -7.491, 11.351], [-5.305, -7.482, 11.344], [-12.382, -7.495, 11.35], [-8.85, -5.777, 11.878], [-5.297, -5.766, 11.879], [-1.765, -5.78, 11.876], [-10.616, -7.843, 11.917], [-7.072, -7.809, 11.891], [-3.542, -7.833, 11.896], [-10.608, -3.72, 11.913], [-7.069, -3.72, 11.924], [-3.531, -3.723, 11.911], [-8.838, -9.459, 11.877], [-5.324, -9.474, 11.72], [-12.383, -9.474, 11.823], [-8.835, -2.102, 11.866], [-5.296, -2.095, 11.904], [-1.769, -2.097, 11.879], [-7.069, -0.014, 11.91], [-3.541, -0.003, 12.054], [0.004, -0.035, 11.832], [-10.602, -1.731, 12.296], [-7.07, -1.732, 12.328], [-3.527, -1.749, 12.365], [-10.62, -9.839, 12.288], [-7.054, -9.796, 12.296], [-3.565, -9.849, 12.186], [-10.582, -1.65, 13.94], [-7.093, -1.667, 13.974], [-3.508, -1.796, 14.014], [-10.658, -9.918, 13.928], [-6.937, -9.667, 13.924], [-3.673, -9.902, 13.798], [-19.364, -13.201, 15.697], [-17.84, -10.777, 15.822], [-16.333, -8.186, 15.691], [-14.797, -5.747, 15.705], [-16.77, -14.881, 15.68], [-15.309, -12.294, 15.726], [-13.696, -9.824, 15.885], [-12.269, -7.325, 15.776], [-10.73, -4.927, 15.717], [-12.7, -14.059, 15.654], [-11.245, -11.497, 15.674], [-20.309, -8.925, 15.754], [-18.832, -6.51, 15.719], [-20.83, -15.686, 15.707], [-21.353, -13.566, 17.66], [-19.852, -11.113, 17.683], [-18.317, -8.616, 17.69], [-16.8, -6.155, 17.671], [-18.827, -15.221, 17.666], [-17.302, -12.777, 17.681], [-15.795, -10.282, 17.702], [-14.306, -7.772, 17.691], [-12.773, -5.283, 17.678], [-14.771, -14.388, 17.654], [-13.226, -11.954, 17.668], [-11.708, -9.453, 17.714], [-10.22, -6.954, 17.696], [-8.718, -4.462, 17.672], [-19.326, -13.156, 19.666], [-17.81, -10.68, 19.666], [-16.294, -8.205, 19.666], [-14.779, -5.729, 19.666], [-16.8, -14.806, 19.666], [-15.284, -12.331, 19.666], [-13.768, -9.855, 19.666], [-12.252, -7.379, 19.666], [-10.736, -4.904, 19.666], [-12.757, -13.981, 19.666], [-11.242, -11.506, 19.666], [-20.337, -9.03, 19.666], [-18.821, -6.554, 19.666], [-20.842, -15.632, 19.666], [-21.348, -13.569, 21.704], [-19.832, -11.093, 21.704], [-18.316, -8.617, 21.704], [-16.8, -6.142, 21.704], [-18.821, -15.219, 21.704], [-17.305, -12.743, 21.704], [-15.789, -10.268, 21.704], [-14.273, -7.792, 21.704], [-12.758, -5.316, 21.704], [-14.779, -14.394, 21.704], [-13.263, -11.918, 21.704], [-11.747, -9.442, 21.704], [-10.231, -6.967, 21.704], [-8.715, -4.491, 21.704]]}, "notes_on_the_results": {"warnings": ["The ceramic itself would cleave for less than the work of adhesion, at 0.52 J/m²."]}, "run_times": ["search of a film's placings with PET-MAD (140 atoms): 68 s on 16 vCPUs (AMD EPYC).", "r²SCAN+rVV10 relaxation of a slab, 5 runs (56 to 140 atoms): 78 to 285 s each on 16 vCPUs (AMD EPYC, Intel Xeon).", "r²SCAN+rVV10 levels of a slab (140 atoms): 128 s on 16 vCPUs (AMD EPYC)."]}